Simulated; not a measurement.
{"formula": "La4IrGa12", "space_group": "Im-3m", "property": "Mössbauer parameters", "of": {"nucleus": "193Ir"}, "method": {"name": "r²SCAN", "program": "dft", "known_error": "In our tests its isomer shifts missed 7 measured ones by 0.12 mm/s on average, of a range of 2.5, but none was in an alloy."}, "notes": ["The parameters are for atoms at rest. They are calculated with harder PAW data than usual. Velocities are for the γ ray of 73 keV.", "The isomer shift is against Ir metal, from the density at the nucleus by a straight line that is fitted to the measured shifts of 7 sites. So few sites make the known error itself unsure, and five of them are complex ions, which we calculated in salts of our own choice.", "The values leave out spin–orbit coupling."], "values": {"sites": {"Ir": {"isomer_shift_mm_per_s": -0.69, "quadrupole_splitting_mm_per_s": 0}}}, "structure": {"cell": {"a": 8.866}, "sites": [["La", "8c", 0.25, 0.25, 0.25], ["Ir", "2a", 0, 0, 0], ["Ga", "12d", 0.25, 0, 0.5], ["Ga", "12e", 0.2921, 0, 0]], "relaxed_in": "r²SCAN", "starting_structure": "a calculated one from the Alexandria database"}, "ground_state": {"method": "r²SCAN", "program": "dft", "energy_above_hull_meV_per_atom": 99, "magnetic_order": "none"}, "notes_on_the_results": {"notes": ["By Löwdin's projections, Ir's d orbitals hold 8.04 electrons. These counts move charge from anions to cations, so they compare only between sites with like neighbours, and to about 0.03 electron."]}, "run_times": {"this_property": ["r²SCAN single point with electric field gradients, 2 runs (17 atoms, 800 eV cutoff): 81 s (7×7×7 k-mesh) and 2.0 min (500 k-points) on 4 vCPUs (AMD EPYC).", "r²SCAN single point (17 atoms, 7×7×7 k-mesh): 35 s on 4 vCPUs (AMD EPYC).", "Together these used 16 vCPU-minutes."]}}